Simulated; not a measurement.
{"formula": "TlCdPS4", "space_group": "P2_1/m", "property": "refractive index and optical absorption", "method": {"name": "r²SCAN+rVV10 by independent particles, moved to HSE06's gap, without excitons, local fields, phonons or spin–orbit coupling", "program": "dft", "known_error": "In our tests on 54 crystals with direct gaps over 1.2 eV, it missed the refractive index measured below the gap by 3% on average, while Abbe numbers were about a quarter too high, and absorption near the edge was often only half the measured."}, "notes": ["Local fields, which are strong in a molecule or a molecular ion, would lower the index most along its bonds, and can halve the birefringence. If p, d or f levels of Tl form a band edge, spin–orbit coupling mixes them, which can brighten a weak or forbidden transition, though not one that parity forbids, and can shrink the spread between polarisations.", "The onsets share the error of HSE06's gap. In our tests on 150 semiconductors to which it gave 1 to 4 eV, HSE06 missed the measured gap by 0.3 eV on average, and was up to about 1 eV too narrow in ionic ones.", "Coordinates of k are in the reciprocal axes of the conventional cell.", "The remaining notes are on the crystal's structure and ground state.", "The gap in r²SCAN+rVV10 is typically 20 to 30% too narrow, by our tests."], "caution": "Some of these results are doubtful; see the notes after them.", "structure": {"cell": {"a": 6.204, "b": 6.642, "c": 8.318, "beta": 107.43}, "sites": [["Tl", "2e", 0.2476, 0.25, 0.0667], ["Cd", "2e", 0.2342, 0.25, 0.5492], ["P", "2e", 0.7898, 0.25, 0.6777], ["S", "2e", 0.5823, 0.25, 0.4357], ["S", "2e", 0.6073, 0.25, 0.8427], ["S", "4f", 0.0077, 0.007, 0.7152]], "relaxed_in": "r²SCAN+rVV10", "starting_structure": "a calculated one from the Alexandria database"}, "values": {"refractive_index_at_long_wavelengths": 2.51, "electronic_permittivity": 6.31, "refractive_index_at_589_nm": 2.68, "refractive_index_at_589_nm_by_polarisation": {"nearly perpendicular to the bc plane": 2.63, "along b": 2.64, "at 9° from c": 2.78}, "birefringence_at_long_wavelengths": 0.115, "birefringence_at_589_nm": 0.143, "abbe_number": null, "onset_of_direct_absorption_at_1_per_μm_eV": 2.89, "onset_above_band_gap_eV": 0.68, "onset_of_direct_absorption_at_10_per_μm_eV": 3.36, "direct_absorption_at_589_nm_per_μm": 0, "efficiency_of_an_ideal_solar_cell_0.5_μm_thick_by_direct_absorption_percent": 6.1}, "ground_state": {"method": "r²SCAN+rVV10", "program": "dft", "energy_above_hull_meV_per_atom": 17, "magnetic_order": "none"}, "notes_on_the_results": {"notes": ["Every transition is moved up by 0.49 eV, which makes the least direct gap 2.23 eV, as in HSE06. The band gap in HSE06 is 2.21 eV, and without phonons nothing is absorbed between the two.", "The transition across r²SCAN+rVV10's least direct gap, at the zone-boundary point k = (0, 0, 0.5), is forbidden or nearly so: its Kane energy 2|p|²/m is under 0.01 eV. The first transition at that point whose mean Kane energy is 1 eV or more lies 1.28 eV higher.", "Direct absorption that is under 1 per μm, but can still matter in a thick piece, begins at the least direct gap of 2.23 eV.", "Some polarisation reaches 1 per μm at 2.75 eV, and at 2.99 eV all of them do, a spread of 0.24 eV. The first polarisation lies nearly perpendicular to the ab plane and the last nearly perpendicular to the bc plane, 71° apart.", "Up to 9 eV, the mean ε₂, smoothed by 0.1 eV, has a peak of 9.8 at 5.4 eV.", "The mean index rises by 0.1644 from 656 to 486 nm, for an Abbe number of 10.2, which doesn't count, since the crystal absorbs at or near those wavelengths.", "Sunlight (AM1.5G) offers 10.5 mA/cm² above the band gap of 2.21 eV, of which a film 500 nm thick on a mirror, with no reflection at its front, absorbs 3.5. With only the radiative loss of a perfect absorber with that gap, a film's efficiency would be 6.1%.", "Spin–orbit coupling, which is left out, narrows the least direct gap by 0.07 eV, and may move the onsets by as much.", "The remaining notes are on the crystal's structure and ground state.", "The crystal's relaxation moved far from the starting structure."]}, "run_times": {"this_property": ["HSE06 single point with band energies (14 atoms, 30 k-points, bands at 8 k-points): 24 s on 16 vCPUs (Intel Xeon).", "r²SCAN+rVV10 single point with independent-particle optics (14 atoms, 60 k-points, 123 bands, k·p interpolation between the k-points): 2.1 min on 4 vCPUs (Intel Xeon).", "r²SCAN+rVV10 single point with independent-particle optics (14 atoms, 60 k-points, 1 k-point for the optics, 25 empty bands): 61 s on 4 vCPUs (Intel Xeon).", "Together these used 19 vCPU-minutes."]}}